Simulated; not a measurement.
{"property": "binding energies and charge levels of a defect pair", "host": "3C-SiC", "formula": "SiC", "space_group": "F-43m", "defect": "B on a site of C next to B on a site of C", "symbol": "B_C–B_C", "method": "The defects' values and the gaps are calculated by DFT, and not measured. The main ones are the hybrid HSE06's, with r²SCAN's beside them where those were obtained. The program is the DFT code, a plane-wave PAW code, at 420 eV, with one mean-value k-point in each supercell. In every functional the cell is held at r²SCAN's lattice, and the host's sites and the distances between them are r²SCAN's. At each charge r²SCAN relaxed many starts in the small cell (sites, bonds made or broken, spins and random moves), and the best of those in the main cell. HSE06 then relaxed the best few at the charges that might be stable, with further starts where a carrier might settle on one atom. In the main cell the lowest states' energies add r²SCAN's change from that k-point to a 2×2×2 mesh. Charged cells have Kumagai and Oba's correction (Phys. Rev. B 89, 195205), by our own code, with the static permittivity. Band edges are the perfect crystal's in the same functional, a hybrid's from a coarse mesh plus r²SCAN's change to a fine one, and they aren't shifted to the measured gap. As a check of the size, r²SCAN's lowest structures were relaxed again in the large cell. There is no spin–orbit coupling, dispersion term or vibrational energy. Each run's spin is collinear and fixed. Open shells with no net spin were tried only on dangling bonds in a covalent crystal, or where some moments had turned over by themselves. Holes on separate anions were mostly tried only with parallel spins, so their net spin is undecided.", "known_error": "Against 60 measured levels of pairs, most of them in Si and none a deep one in an oxide, this method's HSE06 missed by 0.09 eV on average and by at most 0.42, so close levels or spins may be in the wrong order, and 14 of the 60 came out metastable or at or beyond a band's edge. Against 18 measured binding energies HSE06 missed by 0.21 eV on average and by at most 0.74, nearly always binding too strongly. Other functionals' values weren't checked against measurements. Levels in wide-gap oxides and nitrides are probably less sure, since they move with the share of exact exchange. The large cell moved about 95% of r²SCAN's levels and bindings by 0.09 eV or less, though it tends to move a layered host's further. Searching 61 defects again, with three times the random moves, found a lower state in HSE06 for 5 of them, by 0.2 to 0.5 eV, and at 7 of 183 stable charges.", "definitions": "The two parts are nearest neighbours of their kinds of site, and an interstitial lies beside its partner or on an atom beside it. A binding energy is the separate parts' energy less the pair's, so it's positive where they attract. At a fixed charge the parts share it in the cheapest way that their counted states allow, which may leave a hole (h⁺) or an electron (e⁻) to the crystal. At a given Fermi level each has its own stable charge, and electrons come and go at that level. A neutral defect is the lowest of its neutral state and its charged ones with their carriers given to the crystal, at the band's edge or self-trapped. Each charge has the lowest sites, shape and spin that were found for it, so a level may join states on unlike sites. Levels are thermodynamic. Stable charges, structures and unlabelled values are HSE06's. A level at or just beyond an edge is of a localised state, and may lie inside the real gap, above all where HSE06's is too narrow. Another functional's values are for the same charges, from its own valence band, and may lie outside its own gap. They're left out where no such state was obtained in it, or its lowest isn't counted. A state isn't counted if a carrier has over 30% of its weight spread on the far half of the atoms, so shallow, hydrogen-like levels are missing, and such a donor or acceptor shows as charged across the gap. Nor is one in which the host breaks down at an extreme charge, by joining its anions with more holes than the parts bring or by further atoms leaving their sites, though most that have a milder charge's shape do count, as do most pairs with v_O at +2. Such states weren't searched in full. A state's energy is its cell's less the perfect cell's, with its electrons exchanged at the valence band's top and no reservoir for its atoms. Its nearest atoms are in Å from its middle. An atom's moment is the spin in its share of the cell, which can be a neighbour's dangling bond's. A small v is a vacancy.", "notes_with_values_in_HSE06_unless_they_name_another_method": [], "band_gap_eV": {"HSE06": 2.23, "r2SCAN": 1.71}, "binding_energies": {"at_fixed_charge": [{"reaction": "B_C(0) + B_C(+1) → B_C–B_C(+1)", "binding_eV": {"HSE06": 0.98, "r2SCAN": 0.85, "r2SCAN_in_the_large_cell": 0.81}}, {"reaction": "B_C(0) + B_C(0) → B_C–B_C(0)", "binding_eV": {"HSE06": 1.05, "r2SCAN": 0.86, "r2SCAN_in_the_large_cell": 0.85}}, {"reaction": "B_C(-1) + B_C(0) → B_C–B_C(-1)", "binding_eV": {"HSE06": 0.55, "r2SCAN": 0.49, "r2SCAN_in_the_large_cell": 0.48}}, {"reaction": "B_C(-1) + B_C(-1) → B_C–B_C(-2)", "binding_eV": {"HSE06": -0.46, "r2SCAN": -0.46, "r2SCAN_in_the_large_cell": -0.46}}], "by_fermi_level_in_HSE06": [{"fermi_level": "the valence band's top", "reaction": "B_C(+1) + B_C(+1) + e⁻ → B_C–B_C(+1)", "binding_eV": {"HSE06": 0.81}}, {"fermi_level": "mid-gap", "reaction": "B_C(-1) + B_C(-1) → B_C–B_C(0) + 2 e⁻", "binding_eV": {"HSE06": 0.16}}, {"fermi_level": "the conduction band's bottom", "reaction": "B_C(-1) + B_C(-1) → B_C–B_C(-2)", "binding_eV": {"HSE06": -0.46}}], "between_neutral_defects_in_HSE06": {"binding_eV": {"HSE06": 1.05}, "with_their_carriers_in_the_crystal": []}, "further_apart_in_r2SCAN": {"charge": -2, "about": "Some pairings beyond nearest neighbours, on the nearest pair's kinds of site, each relaxed once at its spin, with no search. A negative energy means that it's bound more strongly.", "pairings": [{"sites_apart_Å": 4.36, "energy_above_the_nearest_pair_eV": {"r2SCAN": -0.17}}]}}, "stable_charges_in_HSE06": [1, 0, -1, -2], "charge_transition_levels": [{"transition": "(+1/0)", "above_valence_band_eV": {"HSE06": 0.1, "r2SCAN": -0.03, "r2SCAN_in_the_large_cell": -0.01}, "below_conduction_band_in_HSE06_eV": 2.13}, {"transition": "(0/-1)", "above_valence_band_eV": {"HSE06": 1.17, "r2SCAN": 0.78, "r2SCAN_in_the_large_cell": 0.79}, "below_conduction_band_in_HSE06_eV": 1.06}, {"transition": "(-1/-2)", "above_valence_band_eV": {"HSE06": 1.68, "r2SCAN": 1.36, "r2SCAN_in_the_large_cell": 1.37}, "below_conduction_band_in_HSE06_eV": 0.55}], "levels_at_or_just_beyond_an_edge_in_HSE06": [{"transition": "(+4/+1)", "above_valence_band_eV": {"HSE06": -0.01, "r2SCAN": -0.55, "r2SCAN_in_the_large_cell": -0.56}, "below_conduction_band_in_HSE06_eV": 2.24}], "parts_alone": {"B_C": {"stable_charges_in_HSE06": [1, 0, -1], "charge_transition_levels": [{"transition": "(+1/0)", "above_valence_band_eV": {"HSE06": 0.17, "r2SCAN": -0.01, "r2SCAN_in_the_large_cell": 0.03}, "below_conduction_band_in_HSE06_eV": 2.06}, {"transition": "(0/-1)", "above_valence_band_eV": {"HSE06": 0.67, "r2SCAN": 0.41, "r2SCAN_in_the_large_cell": 0.43}, "below_conduction_band_in_HSE06_eV": 1.56}]}}, "states": [{"method": "HSE06, with r²SCAN's change to the finer mesh in its energy", "charge": 4, "stable_for_fermi_levels_eV": null, "net_spin_μB": 0, "structure": "One B lies on a 4-fold site of C, with 1 B at 1.74 Å and 4 Si at 1.93 to 1.98 Å. One B lies between the sites, with 1 B at 1.74 Å, 3 C at 1.79 Å and 6 Si at 2.28 to 2.34 Å. A 4-fold site of C is empty, 3.14 Å from the B and 4.69 Å from the B. Those two atoms are 1.74 Å apart.", "energy_eV": {"HSE06": 194.213}, "of_which_Kumagai_Oba_correction_eV": 2.168}, {"method": "HSE06, with r²SCAN's change to the finer mesh in its energy", "charge": 3, "stable_for_fermi_levels_eV": null, "net_spin_μB": 1, "structure": "One B lies on a 4-fold site of C, with 1 B at 1.75 Å and 4 Si at 1.93 to 2.07 Å. One B lies between the sites, with 2 C at 1.74 to 1.78 Å, 1 B at 1.75 Å and 5 Si at 2.21 to 2.34 Å. A 4-fold site of C is empty, 2.92 Å from the B and 1.98 Å from the B. Those two atoms are 1.75 Å apart. Its largest moments, in μB, are 0.27 on Si, 0.14 on B and 0.11 on Si.", "energy_eV": {"HSE06": 194.783}, "of_which_Kumagai_Oba_correction_eV": 1.294}, {"method": "HSE06, with r²SCAN's change to the finer mesh in its energy", "charge": 2, "stable_for_fermi_levels_eV": null, "net_spin_μB": 0, "structure": "One B lies on a 4-fold site of C, with 4 Si at 1.94 to 2.19 Å. One B lies on a 4-fold site of C, with 4 Si at 1.94 to 2.19 Å. Those two atoms are 2.65 Å apart.", "energy_eV": {"HSE06": 194.433}, "of_which_Kumagai_Oba_correction_eV": 0.478}, {"method": "HSE06, with r²SCAN's change to the finer mesh in its energy", "charge": 1, "stable_for_fermi_levels_eV": [0.0, 0.1], "net_spin_μB": 1, "structure": "One B lies on a 4-fold site of C, with 4 Si at 1.94 to 2.16 Å. One B lies on a 4-fold site of C, with 4 Si at 1.94 to 2.16 Å. Those two atoms are 2.64 Å apart. Its largest moments, in μB, are 0.14 on B and 0.13 on B.", "energy_eV": {"HSE06": 194.186}, "of_which_Kumagai_Oba_correction_eV": 0.123, "nearest_atoms": ["B 0.94 0.00 -0.93", "B -0.94 0.00 0.93", "Si 2.22 -1.05 0.08", "Si 0.07 -1.05 2.22", "Si -2.26 -1.03 -0.08", "Si -0.08 -1.04 -2.26", "Si -0.02 1.47 -0.02", "Si -2.18 1.27 2.15", "Si 2.15 1.27 -2.18"], "next_state_found": {"method": "HSE06", "higher_by_eV": {"HSE06": 0.43}, "net_spin_μB": 3, "structure": "One B lies on a 4-fold site of C, with 4 Si at 1.97 to 2.02 Å. One B lies on a 4-fold site of C, with 4 Si at 1.96 to 2.01 Å. Those two atoms are 3.02 Å apart. Its largest moments, in μB, are 0.58 on B, 0.58 on B, 0.10 on Si and 0.10 on Si."}}, {"method": "HSE06, with r²SCAN's change to the finer mesh in its energy", "charge": 0, "stable_for_fermi_levels_eV": [0.1, 1.17], "net_spin_μB": 0, "structure": "One B lies on a 4-fold site of C, with 4 Si at 1.94 to 2.10 Å. One B lies on a 4-fold site of C, with 4 Si at 1.94 to 2.10 Å. Those two atoms are 2.66 Å apart.", "energy_eV": {"HSE06": 194.284}, "of_which_Kumagai_Oba_correction_eV": 0, "nearest_atoms": ["B 0.94 0.00 -0.94", "B -0.94 0.00 0.94", "Si 2.20 -1.06 0.08", "Si -0.08 -1.06 -2.20", "Si 0.07 -1.06 2.21", "Si -2.21 -1.06 -0.07", "Si -0.01 1.46 0.01", "Si 2.13 1.25 -2.13", "Si -2.14 1.25 2.14"], "next_state_found": {"method": "HSE06", "higher_by_eV": {"HSE06": 0.56}, "net_spin_μB": 2, "structure": "One B lies on a 4-fold site of C, with 4 Si at 1.97 to 2.03 Å. One B lies on a 4-fold site of C, with 4 Si at 1.92 to 1.97 Å. Those two atoms are 3.02 Å apart. Its largest moments, in μB, are 0.55 on B, 0.28 on B, 0.11 on Si and 0.11 on Si."}}, {"method": "HSE06, with r²SCAN's change to the finer mesh in its energy", "charge": -1, "stable_for_fermi_levels_eV": [1.17, 1.68], "net_spin_μB": 1, "structure": "One B lies on a 4-fold site of C, with 4 Si at 1.92 to 1.97 Å. One B lies on a 4-fold site of C, with 4 Si at 1.92 to 1.96 Å. Those two atoms are 3.01 Å apart. Its largest moments, in μB, are 0.24 on B, 0.24 on B and 0.12 on Si.", "energy_eV": {"HSE06": 195.45}, "of_which_Kumagai_Oba_correction_eV": 0.153, "nearest_atoms": ["B 1.06 0.00 -1.06", "B -1.06 0.00 1.06", "Si 2.20 -1.09 0.04", "Si -0.04 -1.09 -2.20", "Si 0.04 -1.09 2.20", "Si -2.20 -1.09 -0.04", "Si 2.17 1.18 -2.17", "Si -2.17 1.17 2.17", "Si 0.00 1.27 0.00"]}, {"method": "HSE06, with r²SCAN's change to the finer mesh in its energy", "charge": -2, "stable_for_fermi_levels_eV": [1.68, 2.23], "net_spin_μB": 0, "structure": "One B lies on a 4-fold site of C, with 4 Si at 1.89 to 1.93 Å. One B lies on a 4-fold site of C, with 4 Si at 1.89 to 1.93 Å. Those two atoms are 3.13 Å apart.", "energy_eV": {"HSE06": 197.126}, "of_which_Kumagai_Oba_correction_eV": 0.601, "nearest_atoms": ["B 0.00 -1.11 -1.11", "B 0.00 1.11 1.11", "Si -1.10 -2.20 -2.20", "Si -1.10 2.20 2.20", "Si 1.11 -0.01 2.18", "Si 1.11 -2.18 0.01", "Si 1.11 2.19 -0.01", "Si 1.11 0.01 -2.19", "Si -1.12 0.00 0.00"]}], "search": {"charges_tried": [-4, -3, -2, -1, 0, 1, 2, 3, 4, 5, 6], "r2SCAN_relaxations_in_the_small_cell": 449, "r2SCAN_relaxations_in_the_main_cell": 41, "HSE06_relaxations": 18}, "host_crystal": {"lattice": "relaxed in r²SCAN", "primitive_cell_Å": ["2.1781 -2.1781 0.0000", "-2.1781 0.0000 -2.1781", "2.1781 2.1781 0.0000"], "atoms_Å": ["Si 0.0000 0.0000 0.0000", "C 1.0891 -1.0891 -1.0891"], "static_permittivity_in_r2SCAN_xx_yy_zz": [9.8, 9.8, 9.8], "supercells": {"small": {"atoms": 90, "nearest_image_Å": 10.2}, "main": {"atoms": 216, "nearest_image_Å": 13.1, "matrix": [[-3, 0, 3], [-3, 0, -3], [-3, -6, -3]], "k_point": [0.23, -0.23, -0.25]}, "large": {"atoms": 512, "nearest_image_Å": 17.4}}}, "run_times": ["search of many r²SCAN relaxations, four at a time, in the small cell, 13 runs (90 atoms): 243 to 1,039 s each on 16 vCPUs (AMD EPYC, Intel Xeon).", "r²SCAN relaxation, in the main cell, 43 runs: 43 to 224 s each on 8 vCPUs (AMD EPYC, Intel Xeon).", "HSE06 band edges, in the primitive cell (2 atoms): 6 s on 32 vCPUs (AMD EPYC).", "r²SCAN band edges, in the primitive cell, 2 runs (2 atoms): 4 to 17 s each on 32 vCPUs (AMD EPYC).", "HSE06 relaxation, in the main cell, 19 runs: 5 to 28 s each on one H100.", "r²SCAN single point, in the main cell on 2×2×2 k-points, 24 runs: 56 to 191 s each on 16 vCPUs (AMD EPYC).", "r²SCAN single point, in the main cell, 10 runs: 34 to 99 s each on 8 vCPUs (AMD EPYC).", "r²SCAN relaxation, in the large cell, 6 runs: 6 to 10 s each on one H100."]}